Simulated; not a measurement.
{"formula": "SrTaO2N", "space_group": "C222_1", "property": "electric field gradients and quadrupole couplings", "method": {"name": "r²SCAN", "program": "dft", "known_error": "In our tests on 74 crystals, 83 quadrupole couplings of various elements lay typically 10% from the measured ones, and within 25% four times in five, though small ones can be far off."}, "notes": ["The gradients are for atoms at rest. Vzz is the tensor's principal value of largest size. A coupling is the size of eQVzz/h, for the isotope's tabulated quadrupole moment Q (Stone, IAEA, INDC(NDS)-0833, 2021). A site's number counts its element's sites in the structure's order.", "Spin–orbit coupling is left out, which can move the gradients at and beside Ta. In our tests it moved some heavy elements' by next to nothing, and Bi's in Bi₂Se₃ by over half.", "The remaining notes are on the crystal's structure and ground state.", "The gap in r²SCAN is typically 20 to 30% too narrow, by our tests.", "With spin–orbit coupling a gap in r²SCAN is usually too narrow, so it needn't be nearer the real one than the gap without."], "caution": "Some of these results are doubtful; see the notes after them.", "values": {"sites": {"Sr": {"Vzz_1e21_V_per_m2": 3.25, "asymmetry": 0.37, "isotope": "87Sr", "quadrupole_coupling_size_MHz": 24.0, "highest_NQR_line_MHz": 3.95}, "Ta": {"Vzz_1e21_V_per_m2": 13.8, "asymmetry": 0.38, "isotope": "181Ta", "quadrupole_coupling_size_MHz": 1057, "highest_NQR_line_MHz": 223}, "O1": {"Vzz_1e21_V_per_m2": -2.07, "asymmetry": 0.88, "isotope": "17O", "quadrupole_coupling_size_MHz": 1.28, "highest_NQR_line_MHz": 0.346}, "O2": {"Vzz_1e21_V_per_m2": -2.04, "asymmetry": 0.78, "isotope": "17O", "quadrupole_coupling_size_MHz": 1.26, "highest_NQR_line_MHz": 0.346}, "O3": {"Vzz_1e21_V_per_m2": 2.08, "asymmetry": 0.15, "isotope": "17O", "quadrupole_coupling_size_MHz": 1.28, "highest_NQR_line_MHz": 0.384}, "N1": {"Vzz_1e21_V_per_m2": -2.91, "asymmetry": 0.19, "Vzz_axis": "towards a neighbouring Ta", "isotope": "14N", "quadrupole_coupling_size_MHz": 1.44, "highest_NQR_line_MHz": 1.15}, "N2": {"Vzz_1e21_V_per_m2": -2.76, "asymmetry": 0.45, "Vzz_axis": "along c (towards a neighbouring Ta)", "isotope": "14N", "quadrupole_coupling_size_MHz": 1.36, "highest_NQR_line_MHz": 1.17}}}, "structure": {"cell": {"a": 7.966, "b": 8.061, "c": 8.138}, "sites": [["Sr", "8c", 0.2427, 0.0011, 0.2494], ["Ta", "8c", 0.0008, 0.2586, 0.9912], ["O", "4a", 0.9606, 0, 0], ["O", "4b", 0, 0.2375, 0.25], ["O", "8c", 0.249, 0.2124, 0.9997], ["N", "4a", 0.5342, 0, 0], ["N", "4b", 0, 0.7558, 0.25]], "relaxed_in": "r²SCAN", "starting_structure": "a calculated one from the Open Quantum Materials Database"}, "ground_state": {"method": "r²SCAN", "program": "dft", "energy_above_hull_meV_per_atom": 0, "magnetic_order": "none"}, "notes_on_the_results": {"notes": ["By Löwdin's projections, N1's p orbital along the axis of Vzz holds 1.45 electrons, and the two across it 1.39 each on average; N2's p orbital along the axis of Vzz holds 1.44 electrons, and the two across it 1.39 each on average. These counts move charge from anions to cations, so they compare only between sites with like neighbours, and to about 0.03 electron. In our tests an imbalance of under 0.2 electron followed the gradient poorly.", "Where the asymmetry is near 1, Vzz's sign and axis say little."]}, "run_times": {"this_property": ["r²SCAN single point with electric field gradients (20 atoms, 150 k-points): 39 s on 4 vCPUs (Intel Xeon).", "r²SCAN single point (20 atoms, 150 k-points): 64 s on 4 vCPUs (Intel Xeon).", "Together these used 6.9 vCPU-minutes."]}}